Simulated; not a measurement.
{"formula": "TlFeBr3", "space_group": "Pnma", "property": "magnetic ordering temperature, exchange couplings and magnons", "method": {"name": "r²SCAN+U+rVV10 (U = 2.5 eV on Fe) fit to collinear orders' energies, with a classical Monte Carlo", "program": "The DFT code and UppASD 6.0.2", "known_error": "On oxides and fluorides with a U it was mostly too low, and came within a quarter of the measured ordering temperature for 7 of 9 in our first test but only 1 of 11 in a second, where it gave 0.1 to 2 times the measured one, and it was far too high for a ferromagnetic iodide."}, "notes": ["These values belong to the calculated collinear order, which may well not be the real one, and another order would have others.", "The couplings are from the energies of collinear orders, with the relaxed crystal held. 12 runs were made, in cells of up to 40 atoms. The k-meshes have 12 to 20 points.", "The Curie–Weiss temperature is much rougher than an ordering temperature, and can have the wrong sign where couplings compete.", "With the same couplings, quantum spins S would have mean-field and Curie–Weiss temperatures (S + 1)/S times as large as these classical ones.", "With a U the couplings and magnons may still be too strong. Classical spins order too low, which can hide that in the temperature.", "The values leave out spin–orbit coupling.", "The remaining notes are on the crystal's structure and ground state.", "In our tests on five chlorides and bromides, the gap in r²SCAN with a U was up to 1.5 eV too narrow.", "With spin–orbit coupling a gap in r²SCAN+U+rVV10 is usually too narrow, so it needn't be nearer the real one than the gap without.", "r²SCAN+U+rVV10 can choose the wrong magnetic order, or give one to a crystal that really has none."], "caution": "Some of these results are doubtful; see the notes after them.", "values": {"neel_temperature_K": null}, "structure": {"cell": {"a": 9.253, "b": 3.98, "c": 14.958}, "sites": [["Tl", "4c", 0.0574, 0.25, 0.1717], ["Fe", "4c", 0.3398, 0.25, 0.9464], ["Br", "4c", 0.2252, 0.25, 0.7929], ["Br", "4c", 0.3256, 0.25, 0.5041], ["Br", "4c", 0.4743, 0.25, 0.1015]], "relaxed_in": "r²SCAN+U+rVV10 (U = 2.5 eV on Fe)", "starting_structure": "a calculated one from the Materials Project"}, "ground_state": {"method": "r²SCAN+U+rVV10", "program": "dft", "energy_above_hull_meV_per_atom": 0, "magnetic_order": "antiferromagnetic"}, "notes_on_the_results": {"notes": ["The fit is too poor for any of the figures below to be given as a value. Such a misfit comes from couplings of more than two spins, from orbitals that are filled differently in different orders, or from longer couplings than could be fitted.", "They are fitted to E = −Σ J e·e over pairs of unit vectors, so a positive J favours parallel spins. There are 5 couplings, out to 7.9 Å, which take in those of longer bonds. Of the couplings, 4 are too small to tell from none, and taken as none. The fit has no separate term for one bond within that reach. The fit misses the energies by 0.76 meV per spin, where those energies span 4.5 meV per spin. The spins are Fe 4.0 μB, by the orders' net moments.", "The chief couplings in meV, each with the first atom's number of such neighbours: Fe–Fe +1.41 (2 at 3.98 Å).", "All of one atom's couplings add up to: Fe +2.82 meV.", "In the model this order is stable against every small turn, so no spiral, canting or other order lies lower.", "In a classical Monte Carlo (UppASD) it orders at 0.21 K, against 11 K in mean field. Its couplings of over a twentieth of the strongest join the spins only into chains. The Monte Carlo's figure then rests on what little holds the order together, and on the shape of the sample that was simulated, so it isn't given as a value. Whether and where the real crystal orders would also depend on quantum fluctuations and on the anisotropy, which is left out. The Curie–Weiss temperature is +11 K.", "Magnons, by UppASD's linear spin-wave theory without anisotropy: their band is 2.8 meV wide, and a softer mode lies below the long waves, so no speed is given for them."]}, "run_times": {"this_property": ["r²SCAN+U+rVV10 single point, 9 runs (spin-polarised): from 12 s (20 atoms, 20 k-points) to 37 s (40 atoms, 12 k-points) on 16 vCPUs (AMD EPYC), summing to 4.0 min.", "r²SCAN+U+rVV10 single point, 3 runs (20 atoms, 20 k-points, spin-polarised): 38 to 62 s each on 4 vCPUs (AMD EPYC), summing to 2.7 min.", "UppASD, classical Heisenberg Monte Carlo temperature scan with the model's ground state and spin waves (4 spins and 4 couplings per cell, supercells of some thousands of spins): 26 s on 16 vCPUs (AMD EPYC).", "Together these used 82 vCPU-minutes."]}}